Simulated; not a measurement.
{"formula": "KCe2CuSe4", "space_group": "Cmcm", "property": "Bader charges", "method": {"name": "r²SCAN+rVV10, with Bader's analysis of the density", "program": "our DFT code", "known_error": "In our tests on over 100 crystals, our DFT code's and VASP's mean charges of an element differed by 0.01 e in the median, and by about 0.3 e at most, in perchlorates, where our DFT code's match a calculation with all the electrons."}, "notes": ["Sites are numbered by element in the order of the structure's list, and are given only where an element's atoms differ by 0.05 e or more.", "A Bader charge is not an oxidation state: in a salt it's usually smaller, and in an alloy it also counts how the atoms share the space.", "Our own script averages the atoms' charges, and gives any maximum of the density on a bond between two like atoms of a non-metal or metalloid to those atoms.", "The remaining notes are on the crystal's structure and ground state.", "r²SCAN leaves the 4f electron of trivalent Ce at the Fermi level, which can make an insulator a metal. A partly filled 4f shell has several states in r²SCAN, and a calculation can end in one that is up to 0.1 eV per atom above the lowest.", "Beside the open 4f shell of trivalent Ce, Eu or Yb, the gap in r²SCAN+rVV10 usually opens at the 4f levels, and was 4 to 8 times too narrow in our tests on five oxides.", "r²SCAN+rVV10 can choose the wrong magnetic order, or give one to a crystal that really has none."], "structure": {"cell": {"a": 4.23, "b": 14.393, "c": 14.537}, "sites": [["K", "4c", 0, 0.1079, 0.25], ["Ce", "8f", 0, 0.3649, 0.0625], ["Cu", "4c", 0, 0.8401, 0.25], ["Se", "4a", 0, 0, 0], ["Se", "4c", 0, 0.4331, 0.25], ["Se", "8f", 0, 0.2658, 0.6177]], "relaxed_in": "r²SCAN+rVV10", "starting_structure": "a calculated one from the Alexandria database"}, "values": {"mean_charges_e": {"K": 0.83, "Ce": 1.78, "Cu": 0.34, "Se": -1.18}, "charges_of_unlike_sites_e": {"Se1": -1.29, "Se2": -1.08, "Se3": -1.18}, "mean_basin_volumes_Å3": {"K": 21.5, "Ce": 21.1, "Cu": 15.3, "Se": 35.6}}, "ground_state": {"method": "r²SCAN+rVV10", "program": "our DFT code", "energy_above_hull_meV_per_atom": 0, "magnetic_order": "antiferromagnetic"}, "run_times": {"this_property": ["Our DFT code, r²SCAN+rVV10 single point with Bader charges (16 atoms, 96 k-points, spin-polarised): 5.0 min on 16 vCPUs (Intel Xeon)."]}}